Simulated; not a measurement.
{"formula": "LuNiGe3", "space_group": "Cmmm", "property": "plasma frequency and Fermi velocity", "method": {"name": "r²SCAN", "program": "The DFT code and BoltzTraP2 26.3.1", "known_error": "In our tests on 28 metals, its plasma frequencies missed the measured ones by 13% in the median and were mostly too high, most of all in the magnets Fe and FeSn, at 1.7 and 2.6 times the measured."}, "notes": ["BoltzTraP2 interpolated the bands from 1395 irreducible k-points. The sums over the Fermi surface are at 300 K, without spin–orbit coupling. The plasma frequency is Drude's, unscreened. All electrons are taken to have one mean free path λ, which isn't calculated. Correlations that make electrons heavier are left out."], "structure": {"cell": {"a": 4.044, "b": 21.333, "c": 4.014}, "sites": [["Lu", "4i", 0, 0.1685, 0], ["Ni", "4j", 0, 0.3887, 0.5], ["Ge", "4i", 0, 0.4425, 0], ["Ge", "4j", 0, 0.0579, 0.5], ["Ge", "4j", 0, 0.2831, 0.5]], "relaxed_in": "r²SCAN", "starting_structure": "a calculated one from the Materials Project"}, "values": {"plasma_frequency_eV": 4.28, "rms_fermi_velocity_1e5_m_per_s": 7.19, "resistivity_times_mean_free_path_1e-16_ohm_m2": 20.7, "lowest_plasma_frequency_eV": 2.6, "highest_plasma_frequency_eV": 5.02, "resistivity_times_mean_free_path_along_best_axis_1e-16_ohm_m2": 15.3, "resistivity_times_mean_free_path_along_worst_axis_1e-16_ohm_m2": 52.4}, "ground_state": {"method": "r²SCAN", "program": "dft", "energy_above_hull_meV_per_atom": 6, "magnetic_order": "none"}, "notes_on_the_results": {"notes": ["The plasma frequency is 5.02 eV along a, 4.81 along c and 2.60 along b, with a root mean square of 4.28. On their own k-mesh, these sums have 0.24 states per eV and atom at the Fermi level.", "The resistivity times λ is 15.3 × 10⁻¹⁶ Ω m² along a, 16.6 along c and 52.4 along b, with a harmonic mean of 20.7."]}, "run_times": {"this_property": ["r²SCAN single point with band energies, 8 runs (10 atoms, 240 k-points): from 10 s (bands at 96 k-points) to 29 s (bands at 698 k-points) on 16 vCPUs (AMD EPYC), summing to 2.5 min.", "BoltzTraP2, band interpolation and Boltzmann transport, 4 runs (10 atoms, 5 bands): from 5 s (96 irreducible k-points) to 11 s (1,395 irreducible k-points) on 4 vCPUs (Intel Xeon), summing to 27 s.", "Together these used 42 vCPU-minutes."]}}